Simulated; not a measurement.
{"film": "amorphous In–Zn oxide (In:Zn = 5:1)", "defect": "one added H", "method": "Plane-wave PAW DFT in VASP 6.6.1, with the potentials In_d, Ga_d_GW, Zn, O and H, at 450 eV, in a periodic amorphous cell of about 72 metal atoms, made self-consistent at the one k-point (¼, ¼, ¼). Each run begins with a rough one in PBEsol, which in a charged cell gives a BRMIX warning, as it starts from neutral atoms. Every run is a single point at a structure that r²SCAN relaxed in our DFT code, in a cell that a learned potential had quenched. A defect's structure is a minimum from a search about one site. It needn't be the lowest there, nor its charge the stable one. The cell has one defect for about 100 O, and a uniform background cancels any charge. Its O are matched to the perfect film's by the least movement, which also names any vacant site, and a distance from the defect is from the nearest of that site and its H. r²SCAN and LAK are meta-GGAs, and HSE06 is a screened hybrid. A quadrupole coupling, as NMR sees it, is C_Q = eQV_zz/h, where V_zz is the largest principal value in size of the electric field gradient at the nucleus, with the atoms at rest and no spin. η is that tensor's asymmetry, from 0 to 1, and near 1 the sign of C_Q means little. Q is 2.85783 for ²H, −25.58 for ¹⁷O, 772 for ¹¹⁵In, 107 for ⁷¹Ga and 122 for ⁶⁷Zn, in mb (Pyykkö, Mol. Phys. 116, 1328, 2018), the last good to 8%. The cores are frozen, so their polarisation is left out. The atoms described are any H, any hydroxyl's O, the nearest metal to any H on metal and, where electrons are trapped, the nearby metal or pair of metals whose spheres gain most s electrons in r²SCAN. Beside an H, those must also match the metals that hold the electrons in our DFT code. If that leaves no O or no metal, the most changed one is added, which is that within 4 Å whose 1s level the defect moves most, up or down. In, Ga and Zn count as bonded to O within 2.65, 2.35 and 2.5 Å, and to H within 2.45, 2.2 and 2.25, and H to O within 1.3.", "film's_making": "The film is modelled by 7 cubic, periodic and stoichiometric cells of 174 atoms, with no surface and no hydrogen of their own. A learned potential cooled each from a melt, at 30 K/ps from 1,900 to 700 K, at no pressure. Most compositions were cooled more slowly, but those like this one then tend to crystallise. 1 more of this film's cells was dropped for beginning to crystallise. r²SCAN relaxed the cells to zero pressure, though a cube keeps a shear stress of about 1 GPa, and aged them: it put a vacancy (neutral, and +2) or a proton at each O, or a hydride beside each metal atom, relaxed, undid that and relaxed again, and kept any form that was over 0.04 eV lower with no O–O or metal–metal bond. A wider search can still find lower ones. A sputtered or ALD film isn't made so, and its structure may differ.", "known_errors": "Against PySCF's r²SCAN with all electrons in 11 small molecules, the gradients at In, Ga and Zn were on average 10 to 12% too small with the usual potentials, and 2 to 4% with semicore ones, which free the next s and p shells. With either they were about 4% too small at O, and 3% too large at H. In four cells of amorphous InGaZnO₄, semicore potentials raised In's by 10%, Ga's by 9% and Zn's by 4%. No value here is corrected for that. In five defects' cells with the usual potentials, a cutoff of 600 eV or four k-points moved an element's in r²SCAN by under 1% on average. No larger cell was tried, and no second code has repeated a film.", "lab_check": "Against seven measured couplings of Zn, Ga and O in crystalline oxides and hydroxides, r²SCAN's median miss was 20%, which misses our bar of 15%, LAK's 20% and HSE06's 18%. r²SCAN's were 20 to 26% too small at three Ga, 43% at the one Zn, and up to 17% too large at three O. With semicore potentials, which we tried afterwards, its median miss was 18%. We found none at In or H, or in a film.", "series": "Quadrupole couplings: added H atoms in amorphous In–Zn oxide (In:Zn = 5:1)", "cell": {"name": "cell 4, site 76", "atoms_with_no_defect": "In60 Zn12 O102", "side_Å": 13.25, "film's_density_g/cm³": 6.63}, "charge": "−1", "hydrogen_is": "H on metal", "atoms_within_4_Å_of_the_defect_or_described_below,_by_their_numbers_in_this_cell,_xyz_in_Å": "H 174: 0.00 0.00 0.00; In 35: 1.43 -0.77 -0.81; In 46: -0.60 0.79 1.89; O 100: -1.46 -1.08 1.53; O 89: 1.18 1.02 -2.02; O 93: -2.22 1.48 0.61; In 27: -2.75 -0.49 -0.14; O 164: 0.90 2.40 1.18; O 143: 1.44 -2.50 0.41; O 76: 2.93 0.14 0.37; O 88: -1.90 -0.09 -2.30; In 49: -0.63 -2.88 0.81; O 91: 1.29 -0.11 2.77; In 21: 1.31 2.76 -0.82; O 168: 0.43 -2.45 -2.20; In 34: -0.69 1.48 -2.92; O 80: -2.14 -2.54 -0.83; Zn 64: 2.00 -1.91 2.40; In 7: 2.71 1.42 2.08; O 139: -0.55 3.24 -1.80; In 56: -1.56 -2.18 -2.86; O 73: 2.97 -1.05 -2.41", "about_this_form": ["This form came from a search for H on metal, which usually isn't the lowest at this charge: in r²SCAN a hydroxyl beside a metal–metal bond is often lower."], "nuclei": [{"nucleus": "²H of atom 174", "is": "an H on metal", "neighbours_(and_how_many_O_each_metal_has)": "In at 1.81 Å (5 O), In at 2.13 Å (5 O); nearest O at 2.38 and 2.55 Å", "C_Q_MHz": {"r²SCAN": 0.057, "LAK": 0.059, "HSE06": 0.058}, "η": {"r²SCAN": 0.14, "LAK": 0.13, "HSE06": 0.15}}, {"nucleus": "¹⁷O of atom 100", "is": "the most changed O within 4 Å", "neighbours_(and_how_many_O_each_metal_has)": "In at 2.10 Å (5 O), In at 2.11 Å (6 O), In at 2.19 Å (6 O)", "from_the_defect_Å": 2.38, "in_the_perfect_film": "In at 2.16 Å (5 O), In at 2.21 Å (6 O), In at 2.27 Å (6 O), In at 2.29 Å (6 O)", "moved_from_there_Å": 1.35, "in_the_perfect_film_in_r²SCAN": {"C_Q_MHz": 2.35, "η": 0.5}, "C_Q_MHz": {"r²SCAN": 3.92, "LAK": 3.65, "HSE06": 4.19}, "η": {"r²SCAN": 0.66, "LAK": 0.64, "HSE06": 0.68}}, {"nucleus": "¹¹⁵In of atom 35", "is": "the nearest metal to an H on metal", "neighbours": "O at 2.11, 2.12, 2.17, 2.24 and 2.39 Å; H at 1.81 Å; nearest metal In at 3.29 Å", "from_the_defect_Å": 1.81, "in_the_perfect_film": "O at 2.08, 2.10, 2.11, 2.29, 2.32 and 2.33 Å; nearest metal In at 3.14 Å", "moved_from_there_Å": 0.18, "in_the_perfect_film_in_r²SCAN": {"C_Q_MHz": -242, "η": 0.94}, "C_Q_MHz": {"r²SCAN": 159, "LAK": 160, "HSE06": 166}, "η": {"r²SCAN": 0.24, "LAK": 0.26, "HSE06": 0.25}}], "other_atoms_within_4_Å": {"columns": "the atom (and its neighbours), its distance from the defect in Å, C_Q in MHz in the perfect film in r²SCAN, the same here in r²SCAN, LAK and HSE06, and η here in r²SCAN", "rows": ["In 46 (5 O and 1 H, was 5 O) 2.13 137 -46 -46 -51 0.69", "O 89 (In4) 2.55 1.69 -2.19 -2.09 -2.32 0.58", "O 93 (In3) 2.74 5.85 5.88 5.39 6.22 0.63", "In 27 (6 O) 2.80 -71 171 169 182 0.62", "O 164 (In4) 2.82 -2.55 -2.54 -2.41 -2.69 0.33", "O 143 (In3Zn) 2.91 2.77 2.89 2.72 3.05 0.85", "O 76 (In3) 2.96 5.32 5.13 4.74 5.41 0.34", "O 88 (In4) 2.98 1.93 1.85 1.67 2.00 0.79", "In 49 (6 O) 3.06 -182 182 181 192 0.45", "O 91 (In3Zn) 3.06 2.43 2.33 2.21 2.38 0.78", "In 21 (5 O) 3.16 -136 151 150 160 0.91", "O 168 (In4) 3.32 2.09 2.19 2.06 2.33 0.69", "In 34 (5 O) 3.35 -102 -118 -116 -125 0.35", "O 80 (In4) 3.42 -1.60 1.44 1.34 1.51 0.68", "Zn 64 (5 O) 3.66 16.6 15.4 15.8 15.8 0.91", "In 7 (6 O) 3.70 -192 -200 198 -211 0.99", "O 139 (In3) 3.75 4.93 4.84 4.41 5.18 0.35", "In 56 (6 O) 3.92 217 -206 -205 -216 0.97", "O 73 (In4) 3.97 1.93 1.80 1.72 1.87 0.40"]}, "run_times": ["r²SCAN ground state, with core levels and field gradients, in VASP, 2 runs (174 to 175 atoms): 573 to 716 s each on 16 vCPUs (AMD EPYC, Intel Xeon).", "LAK ground state, with core levels and field gradients, in VASP (175 atoms): 604 s on 16 vCPUs (Intel Xeon).", "HSE06 ground state, with core levels and field gradients, in VASP (175 atoms): 3,854 s on 16 vCPUs (AMD EPYC)."]}